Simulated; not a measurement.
{"property": "capture of carriers at a defect's level", "host": "α-Al₂O₃", "formula": "Al2O3", "space_group": "R-3c", "defect": "Ge on a site of Al next to Mg on a site of Al", "symbol": "Ge_Al–Mg_Al", "level": "(+1/0)", "series": ["Capture at the levels of Ge_Al–Mg_Al in α-Al₂O₃", "Capture at the (+1/0) level of Ge_Al in α-Al₂O₃, alone and with a neighbouring defect", "Capture at the (+1/0) level of Mg_Al in α-Al₂O₃, alone and with a neighbouring defect"], "method": "Every value is calculated by DFT, and not measured, in our plane-wave PAW DFT code. Each is under its method's name: the screened hybrid HSE06; DD-r²SCAN, which is r²SCAN with a share of 1/ε∞ = 0.322 of unscreened exact exchange; the middle-range hybrid HISS; or plain r²SCAN, whose gap is too narrow. The cell has 190 sites, on r²SCAN's lattice, with one mean-value k-point and smooth cutoffs centred on 510 eV (HSE06 and HISS) and 540 eV (DD-r²SCAN and r²SCAN). Each charge's start came from a search of many sites, shapes and spins in r²SCAN and HSE06, on an earlier build. HSE06 relaxed those starts. To find two states that a downhill path joins, one charge's structure is then given the other charge and relaxed. Each method relaxed both states at those spins, and followed each along the line through the minima, with closed shells kept unpolarised. Lower electronic states were searched for at both minima's structures, and not at the other points. The points take a looser SCF tolerance than the default, which moved a test's energy by under 0.2 meV. Where the carrier leaves its orbital on the defect, the difference of the two curves is extended as a straight line. Levels have Kumagai and Oba's correction (Phys. Rev. B 89, 195205), and count from that method's own band edges. The ions beyond the cell are added, as a second vibration that a point charge displaces, to the relaxation energies, Huang–Rhys factors, light, barriers and cross-sections. Cross-sections follow Alkauskas, Yan and Van de Walle (Phys. Rev. B 90, 075202), on each method's anharmonic curves. All take HSE06's electron–phonon coupling with the bands within 26 meV of the edge, uncorrected for the cell's charge, and a point charge's Sommerfeld factor at HSE06's harmonic mean mass. That analysis is by our own code. There is no spin–orbit coupling, dispersion term, vibrational entropy or narrowing of the gap by vibrations.", "lab_check": {"result": "This kind missed most of the marks that were set before it was compared with measurements. Only its levels passed. The figures are HSE06's, mostly for Si, Ge and GaN, and no gate oxide or silicon nitride was checked.", "levels": "Passed in HSE06 and DD-r²SCAN, and missed in the other two. 55 of 57 were found, and missed by 0.13 eV on average (10% of the gap), and by up to 0.67. DD-r²SCAN's missed by 0.13, HISS's by 0.18 and r²SCAN's by 0.28. Differences within a host missed by 0.14 eV, which is 90% of their mean size, though those over 0.2 eV had the right sign in 93% of pairs. The only three in oxides (Ga₂O₃ and ZnO) were all about 0.4 eV too shallow (34 to 71% of their depth). HSE06's gaps of GaN and AlN are 8% too narrow, and the other hybrids' 5 to 16% too wide. Oxides' gaps may be further off.", "relaxation_energies": "Missed. 20 were too large by 0.17 eV on average (53% of the measured mean), as an offset and not a factor, and the other hybrids' were larger still. In GaN about 0.07 eV of that comes from how the measured ones are defined. Changes within a host were good to 28%, and those over 0.1 eV had the right sign in 96% of pairs. Ten phonon energies were 37% too low, largely as they leave out the ions beyond the cell.", "light": "Missed. All 16 energies were too low, by 0.45 eV on average (17%; DD-r²SCAN's missed by 12% and HISS's by 11%) and by up to 1.3 in ZnO, though changes over 0.2 eV within a host all had the right sign. Ten widths in GaN were within 11% on average, but their order was unreliable.", "cross_sections": "Missed badly. 30 of 44 got a value. The 16 that release under three times their relaxation energy were off by a median factor of 10, and by up to 10⁵. The other 14 were off by a median factor of about 6,000, and by up to 10¹⁰ or more, nearly all too low, as were all 7 at attractive centres.", "barriers": "Missed. The cross-sections' own had a value for only 11, which missed by 0.02 eV on average, or as much as their size. Of the 16 classical barriers on the curves, 8 were under 0.1 eV, and the rest were 0.12 to 2.3 eV. So a high barrier or a small cross-section here doesn't show that the real capture is slow."}, "known_error": "A random sample, of 69 levels of 25 defects, was repeated in HSE06 in a cell about twice as large, at one k-point. In gaps over 2 eV the levels moved by 0.3% of the gap on average, the relaxation energies by 1.5% of their mean and the barriers by 5% of theirs. In narrower gaps those were 1.3%, 7% and 27%, the last mostly in a few cases. Cross-sections typically moved under twofold, but at worst by over 10⁵ (in Ge). By the later, fuller set of those repeats, about one in nine distances between the minima, and one in seven Huang–Rhys factors, moved by 10% or more. Searching 26 crossings in all coordinates changed their barriers by about 20% of their mean, and lowered 5 by over 0.1 eV. In a small cell, VASP's HSE06 repeated 172 sums of the two relaxation energies to 0.3% of their mean in the wider gaps, and to 0.5% in the narrower. In one more it ended in another electronic state, and was 55% higher. A barrier that rests on an extended curve is rough. Searching 61 defects again, with three times the random moves, found a lower state at 7 of their 183 stable charges (4%).", "definitions": "Q is the mass-weighted distance along the straight line from the higher charge's minimum (x = 0) to the lower's (x = 1). A charge's relaxation energy is its energy at the other's structure above its own minimum. Its phonon energy is from the cell's curvature along Q about that minimum, and its Huang–Rhys factor counts the phonons in its relaxation. A barrier on the curves is the least classical energy at which the two states meet, with the carrier at its band's edge. Tunnelling or a crossing off the line can make a real activation energy far lower, and a repulsive centre's field adds to it. Marcus's is (released − λ)²/4λ, for the mean relaxation energy λ, where the two are within twofold. A capture is inverted if it releases more than the final charge's relaxation energy. Light's energies are vertical ones, between the level and that band's edge. They're given where they lie in the gap and both charges keep the carrier on the defect, and don't show that it glows. A width is at half height, for a Gaussian. It takes one vibration along the line for all those in the cell, and so is narrower than they would give wherever soft and stiff ones both take part. A cross-section is for direct capture by many phonons alone, into one final structure, and is the coefficient over √(3kT/m), with the density-of-states mass. It leaves out capture through excited or hydrogen-like states, other vibrations, Auger capture and light, so a real one can be far larger. The carrier is taken to be in its band, though many oxides trap holes by themselves. A host's atom between the sites, with an empty site beside it, has sometimes just swung aside by about 1 Å, with its bonds whole. A small v is a vacancy.", "band_gap_eV": {"HSE06": 8.11, "DD-r²SCAN": 10.15, "HISS": 9.45, "r²SCAN": 7.15}, "level_above_valence_band_eV": {"HSE06": 0.21, "DD-r²SCAN": 1.22, "HISS": 0.68}, "distance_between_the_minima_u½Å": {"HSE06": 1.65, "DD-r²SCAN": 1.9, "HISS": 1.88}, "longest_move_of_an_atom_Å": {"HSE06": 0.16, "DD-r²SCAN": 0.17, "HISS": 0.17}, "part_of_each_relaxation_energy_from_ions_beyond_the_cell_eV": 0.39, "states": [{"charge": 1, "net_spin_μB": 1, "structure_in_HSE06": "One Ge lies on a 6-fold site of Al, with 6 O at 1.86 to 1.95 Å. One Mg lies on a 6-fold site of Al, with 6 O at 1.92 to 2.11 Å. Those two atoms are 2.68 Å apart.", "relaxation_is_a_rough_one_from_an_extended_curve_in": "HSE06, DD-r²SCAN and HISS", "relaxation_energy_eV": {"HSE06": 1.09, "DD-r²SCAN": 1.5, "HISS": 1.45}, "phonon_energy_meV": {"HSE06": 48, "DD-r²SCAN": 53, "HISS": 53}, "Huang_Rhys_factor": {"HSE06": 18.0, "DD-r²SCAN": 24.0, "HISS": 23.0}}, {"charge": 0, "net_spin_μB": 0, "structure_in_HSE06": "One Ge lies on a 6-fold site of Al, with 6 O at 1.87 to 1.92 Å. One Mg lies on a 6-fold site of Al, with 6 O at 1.93 to 2.13 Å. Those two atoms are 2.72 Å apart.", "relaxation_energy_eV": {"HSE06": 1.5, "DD-r²SCAN": 1.82, "HISS": 1.81}, "phonon_energy_meV": {"HSE06": 62, "DD-r²SCAN": 62, "HISS": 62}, "Huang_Rhys_factor": {"HSE06": 21.0, "DD-r²SCAN": 27.0, "HISS": 26.0}}], "electron_capture": {"reaction": "Ge_Al–Mg_Al(+1) + e⁻ → Ge_Al–Mg_Al(0)", "centre": "attractive", "energy_released_eV": {"HSE06": 7.91, "DD-r²SCAN": 8.93, "HISS": 8.77}, "barrier_on_the_curves_eV": {"HSE06": "over 2.5", "DD-r²SCAN": "over 2.5", "HISS": "over 2.5"}, "Marcus's_barrier_eV": {"HSE06": "over 2.5", "DD-r²SCAN": "over 2.5", "HISS": "over 2.5"}, "emitted_light_eV": {"HSE06": 6.4, "DD-r²SCAN": 7.11, "HISS": 6.96}, "its_width_at_0_K_eV": {"HSE06": 0.8, "DD-r²SCAN": 0.82, "HISS": 0.83}, "doubts_on_the_cross_section": "In HSE06 the capture releases over three times its relaxation energy, where one vibration gives far too little, and other routes usually take over. An attractive centre often captures much faster through its hydrogen-like states.", "direct_multiphonon_cross_section_at_300_K_cm²": {"HSE06": "under 1e-24", "DD-r²SCAN": "under 1e-24", "HISS": "under 1e-24"}, "in_HSE06": {"coupling_eV_per_u½Å": 0.034, "coupling_taken_at": "Ge_Al–Mg_Al(+1)", "Sommerfeld_factor_at_300_K": 10.0}}, "hole_capture": {"reaction": "Ge_Al–Mg_Al(0) + h⁺ → Ge_Al–Mg_Al(+1)", "centre": "neutral", "energy_released_eV": {"HSE06": 0.21, "DD-r²SCAN": 1.22, "HISS": 0.68}, "barrier_rests_on_an_extended_curve_in": "HSE06 and DD-r²SCAN", "barrier_on_the_curves_eV": {"DD-r²SCAN": 0.02}, "Marcus's_barrier_eV": {"HSE06": 0.23, "DD-r²SCAN": 0.03, "HISS": 0.14}, "absorbed_light_that_frees_the_carrier_eV": {"HSE06": 1.71, "DD-r²SCAN": 3.04, "HISS": 2.49}, "direct_multiphonon_cross_section_at_300_K_cm²": {"HSE06": 2.1e-18, "DD-r²SCAN": 1.1e-15, "HISS": 3.5e-17}, "its_range_among_the_hybrids_in_decades": 2.7, "in_HSE06": {"coupling_eV_per_u½Å": 0.014, "coupling_taken_at": "Ge_Al–Mg_Al(+1)", "Sommerfeld_factor_at_300_K": 1.0, "coefficient_at_300_K_cm³_per_s": 1.7e-11, "cross_section_cm²": {"150 K": 7e-19, "450 K": 6.3e-18}, "its_activation_energy_near_300_K_eV": 0.07}}, "agreement_between_methods": {"the_level_lies": {"in the gap's lower half": "HSE06, DD-r²SCAN and HISS"}, "the_lower_barrier_on_the_curves_is": {"the hole's": "HSE06, DD-r²SCAN and HISS"}, "the_electron's_capture_is": {"inverted": "HSE06, DD-r²SCAN and HISS"}, "the_hole's_capture_is": {"not inverted": "HSE06, DD-r²SCAN and HISS"}, "range_of_λ_among_the_hybrids_as_percent_of_its_mean": 24}, "atoms_in_HSE06": {"orbital_that_takes_the_carrier": "By Löwdin's projections at x = 0.5 and one k-point, which can make like atoms differ, it has 46% on O9 (mostly p), 10% on O10 (mostly p), 9% on O12 (mostly p) and 6% on O11 (mostly p), and 12% on the half of the atoms that is furthest from the defect.", "bonds_and_near_distances_that_change_most_Å_from_+1_to_0": ["O9–Al1 2.222 → 1.919", "O11–Al3 2.066 → 1.960", "Al2–O14 1.860 → 1.965", "Al1–O13 1.787 → 1.873", "O9–Mg1 2.006 → 1.931", "O12–Al4 1.906 → 1.833"], "columns": "atom | place at x = 0, in Å from the defect's middle | move to x = 1, in Å | moments at x = 0 and 1, in μB | Bader charges likewise", "nearest_atoms": ["Ge1 | -0.01 -0.02 1.34 | 0.00 -0.01 -0.02 | 0.00 0.00 | 2.59 2.59", "Mg1 | 0.01 0.02 -1.34 | -0.02 -0.05 -0.07 | 0.01 0.00 | 1.75 1.74", "O1 | -0.74 1.44 2.22 | 0.00 0.00 -0.01 | 0.00 0.00 | -1.58 -1.58", "O2 | -0.91 -1.40 2.21 | -0.01 0.00 0.00 | 0.00 0.00 | -1.58 -1.58", "O3 | 1.63 -0.13 2.22 | 0.00 0.01 0.00 | 0.00 0.00 | -1.58 -1.58", "O4 | 0.74 1.27 0.13 | -0.01 0.00 -0.01 | 0.00 0.00 | -1.60 -1.60", "O5 | 1.75 0.10 -2.14 | 0.01 0.00 -0.01 | 0.01 0.00 | -1.71 -1.72", "O6 | -1.01 1.44 -2.14 | 0.00 0.01 -0.01 | 0.01 0.00 | -1.71 -1.72", "O7 | -1.50 -0.02 0.11 | -0.01 -0.01 0.01 | 0.00 0.00 | -1.60 -1.60", "O8 | 0.74 -1.33 0.10 | 0.00 0.01 0.01 | 0.00 0.00 | -1.60 -1.60", "O9 | -0.85 -1.54 -2.26 | 0.06 -0.09 0.12 | 0.63 0.00 | -1.14 -1.72", "Al1 | 0.07 -2.84 -0.71 | -0.09 0.07 -0.09 | 0.01 0.00 | 2.58 2.59", "Al2 | -2.52 -1.39 -3.02 | 0.13 -0.02 0.07 | 0.01 0.00 | 2.59 2.59", "O10 | -1.65 -0.15 -4.25 | -0.01 0.01 -0.03 | 0.11 0.00 | -1.64 -1.73", "O11 | -1.63 -2.83 0.00 | -0.04 -0.06 0.06 | 0.04 0.00 | -1.69 -1.72", "O12 | -0.74 -4.00 -2.10 | 0.00 -0.08 0.00 | 0.07 0.00 | -1.68 -1.72", "O13 | 0.94 -4.19 0.08 | -0.03 0.04 -0.02 | 0.00 0.00 | -1.73 -1.72", "Al3 | -2.39 -4.17 1.39 | 0.00 0.01 -0.01 | 0.00 0.00 | 2.59 2.59", "O14 | -3.88 -1.41 -4.30 | 0.03 0.01 0.02 | 0.00 0.00 | -1.73 -1.73", "Al4 | 0.00 -5.53 -2.96 | -0.01 0.00 0.01 | 0.00 0.00 | 2.59 2.59"]}, "curves_in_HSE06": {"columns": "x | Q in u½Å | the cell's energy in eV above its own minimum, of Ge_Al–Mg_Al(+1) | of Ge_Al–Mg_Al(0). Brackets mark a point that the curve leaves out, as one charge's electrons are changing their state there or before it, and a dash one that wasn't obtained.", "points": ["-1.71 | -2.82 | 2.608 | 7.375", "-1.27 | -2.10 | 1.408 | 5.268", "-0.85 | -1.41 | 0.613 | 3.575", "-0.46 | -0.76 | 0.169 | 2.267", "0.00 | 0.00 | 0.000 | 1.109", "0.25 | 0.41 | 0.043 | 0.640", "0.50 | 0.83 | 0.155 | 0.293", "0.75 | 1.24 | (0.283) | 0.076", "1.00 | 1.65 | (0.306) | 0.000", "1.34 | 2.22 | (0.466) | 0.159", "1.66 | 2.73 | (0.923) | 0.628", "1.95 | 3.23 | (1.714) | 1.437", "2.24 | 3.70 | (2.906) | 2.650"]}, "host_crystal": {"primitive_cell_Å": ["-4.7596 0.0000 0.0000", "2.3798 -4.1219 0.0000", "-2.3798 1.3740 4.3321"], "supercell_matrix": [[-2, -3, -1], [0, 2, -1], [3, 0, -1]], "nearest_image_Å": 12.7, "means_over_directions_in_r²SCAN": {"optical_permittivity": 3.1, "static_permittivity": 10.1, "mean_longitudinal_optical_phonon_meV": 108}, "masses_of_one_band_and_valley_in_HSE06": {"electron": {"density_of_states": 0.38, "harmonic_mean": 0.38}, "hole": {"density_of_states": 2.1, "harmonic_mean": 0.9}}}, "notes_on_the_results": {"notes_with_values_in_HSE06_unless_they_name_another_method": ["In r²SCAN a carrier spread over the cell on relaxing, so there are no values."]}, "run_times": ["HSE06 relaxation and search for lower electronic states in our DFT code, 3 runs (190 atoms): 17 to 28 s each on one H100.", "HSE06 in our DFT code: both charges' relaxations, the points of both curves, and the searches for lower electronic states (190 atoms): 165 s on one H100.", "HSE06 relaxation of the perfect supercell, and band edges in the primitive cell, in our DFT code (190 atoms): 22 s on one H200.", "HSE06 electron–phonon couplings with the band edges in our DFT code (190 atoms): 89 s on one H100.", "DD-r²SCAN in our DFT code: both charges' relaxations, the points of both curves, and the searches for lower electronic states (190 atoms): 234 s on one H100.", "DD-r²SCAN relaxation of the perfect supercell, and band edges in the primitive cell, in our DFT code (190 atoms): 14 s on one H200.", "HISS in our DFT code: both charges' relaxations, the points of both curves, and the searches for lower electronic states (190 atoms): 222 s on one H100.", "HISS relaxation of the perfect supercell, and band edges in the primitive cell, in our DFT code (190 atoms): 28 s on one H200.", "r²SCAN in our DFT code: both charges' relaxations, the points of both curves, and the searches for lower electronic states (190 atoms): 732 s on 32 vCPUs (AMD EPYC 9755).", "r²SCAN relaxation of the perfect supercell, and band edges in the primitive cell, in our DFT code (190 atoms): 12 s on 32 vCPUs (AMD EPYC)."]}